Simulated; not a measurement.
{"formula": "Sr3ZnIrO6", "space_group": "C2/c", "property": "thermal expansion", "method": {"name": "harmonic phonons by finite displacements in r²SCAN", "program": "Our DFT code for the forces and phonopy 4.13 for the interpolation, with our own scripts for the force constants and sums", "known_error": "In our tests of r²SCAN, 11 of 136 crystals with a measured structure had an imaginary mode, and in 7 crystals whose lowest mode was at 20i to 73i cm⁻¹, VASP's lay within 9 cm⁻¹ of it."}, "notes": ["The k-mesh stands for a supercell 43 Å across, and not the 48 or more that we aim at in a metal, to keep within our limits on one calculation's memory and time. The softest waves were calculated again with more k-points.", "Wavevectors q are in the reciprocal axes of the conventional cell.", "The values leave out spin–orbit coupling.", "The remaining notes are on the crystal's structure and ground state.", "The ground state's two gaps alone don't show whether spin–orbit coupling has inverted the bands.", "The magnetic orders were compared without spin–orbit coupling, which is strong on Ir, and can change which is lowest.", "r²SCAN can choose the wrong magnetic order, or give one to a crystal that really has none."], "caution": "Some of these results are doubtful; see the notes after them.", "structure": {"cell": {"a": 9.481, "b": 9.604, "c": 6.592, "beta": 92.91}, "sites": [["Sr", "4e", 0, 0.1135, 0.25], ["Sr", "8f", 0.1804, 0.4316, 0.3852], ["Zn", "4e", 0, 0.7463, 0.25], ["Ir", "4c", 0.25, 0.25, 0], ["O", "8f", 0.0564, 0.3447, 0.0268], ["O", "8f", 0.1286, 0.0899, 0.903], ["O", "8f", 0.2339, 0.3197, 0.7148]], "relaxed_in": "r²SCAN", "starting_structure": "a calculated one from the Materials Project"}, "values": {"mean_linear_expansion_at_300_K_1e-6_per_K": null}, "ground_state": {"method": "r²SCAN", "program": "our DFT code", "energy_above_hull_meV_per_atom": 0, "magnetic_order": "ferromagnetic"}, "notes_on_the_results": {"notes": ["Those differ slightly, which adds to the error of any difference between the runs, and can by itself fail a check.", "No expansion was calculated, since the quasi-harmonic approximation needs every phonon to be real.", "With so small a gap the electrons are smeared by 0.15 eV, as a metal's are, which can put some of them across it.", "There are imaginary modes at 1 of the 6 wavevectors that were calculated. The lowest calculated mode is 61i cm⁻¹ at the zone-boundary point q = (1, 0, 0). It has 73% of its kinetic energy on O, 17% on Sr and 10% on Zn. O moves furthest. So the crystal would distort at 0 K, unless zero-point motion prevents it. Heat can make such a structure stable, which harmonic phonons can't show.", "The remaining notes are on the crystal's structure and ground state.", "The crystal's relaxation began in space group R-3c with 22 atoms in the primitive cell, and didn't keep that symmetry.", "Without a U, the gap in r²SCAN of a compound with moments on an open d shell can be several times too narrow."]}, "run_times": {"this_property": ["Our DFT code, r²SCAN single point, 162 runs (spin-polarised): from 55 s (22 atoms, 240 k-points) to 12 min (44 atoms, 120 k-points) on 16 vCPUs, summing to 13 h.", "Our DFT code, r²SCAN single point, 19 runs (44 atoms, 288 k-points, spin-polarised): 26 to 64 min each on 16 vCPUs, summing to 13 h.", "phonopy, phonon spectrum and thermal properties from given force constants (22 atoms): 3 s on 4 vCPUs (Intel Xeon).", "phonopy, phonon density of states from given force constants (22 atoms): 2 s on 4 vCPUs (Intel Xeon).", "Together these used 411 vCPU-hours."]}}